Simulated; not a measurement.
{"film": "amorphous MgAl₂O₄", "guest": "Rb", "charge": "+1", "method": "Plane-wave PAW DFT in our DFT code, at Γ, in fixed periodic cells with one added atom of the guest. Many starts were proposed by a learned potential, and r²SCAN found every structure here, with a cutoff of 330 eV, coarse grids and a held total spin. Energies are single points at those structures, with a free spin and the program's search for lower electronic states, in r²SCAN, r²SCAN+rVV10 and PBEsol at 570 eV, and in HSE06 and DD-PBE0 at 510 eV. (The cutoffs are smooth, and the program's warnings quote their upper ends, 10% higher.) Another method may prefer another site, spin or path than r²SCAN's. DD-PBE0 is PBE0 with 1/ε∞ of exact exchange, here 0.36. A full shell with a wide gap was tested for a magnetic state only in r²SCAN. There is no spin–orbit coupling, and no thermal or zero-point term. A cell's highest filled and lowest empty Kohn–Sham levels are given where they lie at the guest, shifted for its images, which can put them outside the gap.", "cells": "The film is modelled by 6 periodic cells, with no surface, which were chosen from 8 for a low energy and a wide gap. First the learned potential PET-MAD-S 1.6 quenched them from the melt at a median rate of about 60 K/ps, with springs to keep hot anions from pairing. r²SCAN, in an earlier build of our DFT code, then aged each by keeping whichever of over 100 local disturbances lowered it, and r²SCAN+rVV10 relaxed it to zero stress. This record uses 2 of them.", "check_against_measurements": "This film and charge haven't been checked. In the method's main check, which it missed, singly charged ions' barriers in SiO₂ and As₂Se₃ were about a quarter too low. Six looser comparisons were from 56% too low to 31% too high, and four disputed or doubtful measurements were missed by factors of 2 to 9.", "known_errors": "Cells' barriers scatter by a median 21% of their mean. A missed chain leaves a barrier too high, and a missed site too low. Searched twice as hard from another seed, 11 barriers under 2.8 eV moved by a mean of 7% (37% at worst). Higher ones are usually too high: 11 moved by a mean of 12% (39% at worst), mostly downwards. The RPA, at r²SCAN's structures, differed from 113 full shells' barriers by a mean of 4%, and VASP's r²SCAN from 14 barriers by 1%. In cells four times as large, 9 barriers at charge +1 moved by a mean of 1.4%, and 3 other saddles weren't found again. Real films have rarer and deeper traps, and other defects, than a few small cells do.", "film_alone": {"atoms_in_a_cell": {"Al": 30, "Mg": 15, "O": 60}, "density_g_per_cm3": 3.11, "r²SCAN_permittivity_at_Γ_as_a_median_of_three_cells": {"static": 8.49, "optical": 2.79}, "gap_at_Γ_eV": {"r²SCAN": 4.29, "r²SCAN+rVV10": 4.22, "PBEsol": 3.54, "HSE06": 5.33, "DD-PBE0": 7.17}}, "definitions": "A cell's barrier is the highest top on the lowest chain of hops found that takes the guest from its lowest site to a site at least 10 Å away, and counts from the lowest site. The search, in r²SCAN, pulled the guest from the low sites in many directions, ran elastic bands between some of them, converged the saddles that mattered, and relaxed to both sides of each. The other methods were run only at the first site and r²SCAN's one or two highest tops, so they can miss their own highest. It's that atom's own barrier, with no field and no other defect. The charge is the whole cell's, and the barrier has no correction for its images. The film's strain energy is that of its atoms as they stand, with the guest taken away, over the untouched film. Its lasting change compares the last site with the first, each emptied and relaxed. Two of the film's atoms count as bonded up to 0.33 Å over their covalent radii's sum, unless both are Si, Ge, B or P and they share two or more N, O or C neighbours. A bond is listed as broken or made only if their distance also changes by over 0.5 Å, and a metal's contacts with metals, Si or Ge aren't listed.", "this_charge's_mean_energy_over_the_stablest_at_mid-gap_eV": {"r²SCAN": 0.0, "HSE06": 0.0}, "mean_barrier_eV": {"r²SCAN": 4.32, "r²SCAN+rVV10": 4.32, "PBEsol": 3.99, "HSE06": 4.3, "DD-PBE0": 4.37}, "methods_spread_percent_of_r²SCAN's": 9, "methods_agree_on_the_cells'_order": true, "rates": {"about": "log₁₀ of the rate a second of such a move, from each method's mean barrier, with an assumed prefactor of 10¹³ a second, no field, and the film and the charge unchanged. An error of 0.2 eV is 1.5 powers of ten at 400 °C.", "100 °C": {"r²SCAN": -45.3, "r²SCAN+rVV10": -45.3, "PBEsol": -40.9, "HSE06": -45.1, "DD-PBE0": -46.0, "r²SCAN's_slowest_and_fastest_cells": [-51.7, -38.9]}, "400 °C": {"r²SCAN": -19.3, "r²SCAN+rVV10": -19.3, "PBEsol": -16.9, "HSE06": -19.2, "DD-PBE0": -19.7, "r²SCAN's_slowest_and_fastest_cells": [-22.9, -15.8]}}, "by_cell": {"cell 1": {"search": "6 paths that a learned potential proposed, 332 pulls and 24 bands met 112 sites and 37 converged saddles, in 14,212 force calls, of which the last 4,832 gained little or nothing.", "barrier_eV": {"r²SCAN+rVV10": 3.86, "PBEsol": 3.68, "HSE06": 3.83, "DD-PBE0": 3.87}, "r²SCAN": {"lowest_site": {"film's_bonds_changed": {"broken": {"Al–O": 2, "Mg–O": 8}, "made": {"Al–O": 3, "Mg–O": 8}}, "neighbours_Å": "O 2.57, O 2.66, O 2.66, O 2.71, O 2.81, O 2.83, O 3.01, O 3.02, O 3.35", "guest's_Bader_charge_e": 0.82, "cell's_moment_μB": 0, "film's_strain_energy_eV": 2.58, "atoms_within_3.6_Å_of_the_guest_xyz": "O 2.17 1.35 -0.26; O -2.64 0.22 0.26; O -1.23 -2.01 1.24; O 0.83 -0.46 2.54; O -0.84 -1.98 -1.80; O -0.37 2.57 -1.12; O 0.92 -0.08 -2.86; O 0.67 2.51 1.53; Al 1.15 2.78 -0.23; Al 0.23 -2.20 2.25; Al 0.72 -1.83 -2.55; Al -2.79 -1.38 0.87; O 3.01 -1.26 0.77; Mg -0.95 -3.22 -0.28; Mg -1.98 1.92 -1.96; Mg 2.34 1.21 -2.23; O 0.80 -3.28 0.87; Al 3.54 0.43 0.30"}, "highest_top": {"distance_from_the_lowest_site_Å": 3.2, "film's_bonds_changed_since_then": {"broken": {"Al–O": 2, "Mg–O": 7}, "made": {"Al–O": 1, "Mg–O": 7}}, "neighbours_Å": "O 2.48, Al 2.56, O 2.58, O 2.59, Mg 2.60, O 2.65, O 2.65, O 2.66, O 2.77, O 2.80, Al 2.84, Mg 2.84, Al 2.86", "guest's_Bader_charge_e": 0.73, "cell's_moment_μB": 0, "film's_strain_energy_eV": 3.05, "atoms_within_3.6_Å_of_the_guest_xyz": "O 0.95 -1.65 -1.59; Al -0.62 -1.13 -2.22; O 2.57 -0.01 0.17; O -0.66 0.64 -2.42; Mg 0.12 -1.02 2.39; O -1.06 0.78 2.30; O -2.08 1.65 -0.01; O 0.70 2.41 0.89; O -1.97 -1.57 -1.14; O 1.33 -2.19 1.14; Al -1.01 2.31 1.30; Mg -2.58 -0.07 1.18; Al 2.17 1.41 1.22; Al 2.29 -1.91 -0.38; O 1.62 0.33 2.56; O -1.51 -2.10 1.69; Al -1.64 2.11 -1.87; O 2.11 2.35 -1.30; Mg 3.14 0.72 -1.43"}, "hops": [{"neighbours_at_the_top_Å": "O 2.48, Al 2.56, O 2.58, O 2.59, Mg 2.60, O 2.65, O 2.65, O 2.66, O 2.77, O 2.80, Al 2.84, Mg 2.84, Al 2.86", "next_site_eV": 1.35, "neighbours_there_Å": "O 2.59, O 2.67, O 2.74, O 2.75, O 2.80, O 2.81, Al 2.81, O 2.83, Mg 2.85, O 2.86, O 2.93, Al 2.96, O 3.02", "guest_moves_Å": 3.1, "film's_largest_move_Å": 5.0, "lesser_sites_passed": 5}, {"top_eV": 3.37, "neighbours_at_the_top_Å": "O 2.41, O 2.60, O 2.65, O 2.73, O 2.74, O 2.80, Al 2.82, Al 2.89, Mg 2.92, O 3.03, O 3.05, O 3.14", "next_site_eV": 1.39, "neighbours_there_Å": "O 2.58, O 2.59, O 2.60, O 2.62, O 2.77, O 2.87, O 2.90, Mg 2.91, O 2.99, O 3.20, O 3.21", "guest_moves_Å": 1.8, "film's_largest_move_Å": 3.2, "lesser_sites_passed": 5}, {"top_eV": 3.56, "neighbours_at_the_top_Å": "O 2.54, O 2.58, O 2.59, O 2.71, O 2.71, Mg 2.77, O 2.77, O 2.77, Al 2.80, Mg 2.92, Al 2.96, Al 3.02, O 3.02", "next_site_eV": 2.87, "neighbours_there_Å": "Mg 2.52, O 2.60, O 2.60, O 2.63, O 2.67, O 2.70, Al 2.73, O 2.74, O 2.79, Al 2.80, Al 2.83, O 2.91, Mg 2.95", "guest_moves_Å": 2.4, "film's_largest_move_Å": 2.6, "lesser_sites_passed": 2}, {"top_eV": 3.81, "neighbours_at_the_top_Å": "O 2.56, Mg 2.56, O 2.63, O 2.67, O 2.67, O 2.71, Al 2.81, O 2.83, Al 2.87, O 2.88, O 2.95, Al 2.98", "next_site_eV": 2.61, "neighbours_there_Å": "O 2.49, O 2.50, O 2.54, O 2.63, Mg 2.63, O 2.64, O 2.86, Al 2.92, O 2.98, O 3.13", "guest_moves_Å": 3.2, "film's_largest_move_Å": 1.5, "lesser_sites_passed": 1}, {"top_eV": 3.44, "neighbours_at_the_top_Å": "O 2.48, O 2.55, O 2.61, O 2.71, O 2.72, Mg 2.75, Mg 2.77, O 2.80, O 2.96, O 3.04, O 3.15", "next_site_eV": 2.27, "neighbours_there_Å": "O 2.49, O 2.50, O 2.56, O 2.61, Mg 2.61, O 2.67, Mg 2.81, O 2.82, O 3.00", "guest_moves_Å": 1.2, "film's_largest_move_Å": 1.5, "lesser_sites_passed": 1}, {"top_eV": 3.48, "neighbours_at_the_top_Å": "O 2.50, O 2.55, O 2.56, O 2.58, Al 2.59, O 2.62, O 2.68, Mg 2.71, Mg 2.76, O 3.04", "next_site_eV": 0.84, "neighbours_there_Å": "O 2.58, O 2.65, O 2.75, O 2.76, O 2.79, O 2.81, Al 2.84, O 2.86, Al 2.88, O 2.92, O 2.94, Al 2.99, O 3.04, Mg 3.12", "guest_moves_Å": 3.9, "film's_largest_move_Å": 1.8, "lesser_sites_passed": 2}], "film's_bonds_changed_at_the_end": {"broken": {"Al–O": 4, "Mg–O": 9}, "made": {"Al–O": 3, "Mg–O": 10}}, "lasting_change_in_the_film_eV": -0.66}}, "cell 2": {"search": "12 paths that a learned potential proposed, 297 pulls and 7 bands met 95 sites and 58 converged saddles, in 11,664 force calls, of which the last 4,929 gained little or nothing.", "barrier_eV": {"r²SCAN": 4.79, "r²SCAN+rVV10": 4.78, "PBEsol": 4.31, "HSE06": 4.76, "DD-PBE0": 4.87}, "r²SCAN": {"lowest_site": {"film's_bonds_changed": "none", "neighbours_Å": "O 2.70, O 2.72, O 2.75, O 2.82, O 2.91, O 2.92, O 2.98, O 3.06, O 3.09, Mg 3.17, O 3.28", "guest's_Bader_charge_e": 0.82, "cell's_moment_μB": 0, "film's_strain_energy_eV": 0.49, "atoms_within_3.6_Å_of_the_guest_xyz": "O 0.07 1.12 2.45; O 1.67 2.15 0.05; O -1.11 0.51 -2.46; O 0.15 -2.13 -1.83; O 0.89 -2.57 1.04; O -2.61 1.31 -0.08; O 1.56 0.66 -2.45; O 2.71 -1.29 -0.59; O -2.21 -1.00 1.91; Al -1.16 -1.25 -2.66; Mg -3.10 -0.60 0.18; Mg 2.00 1.62 1.96; Al -1.21 0.04 3.03; O -2.50 -1.58 -1.43; Al 2.47 -1.85 1.16; Al 0.55 -3.25 -0.55; Al -2.43 1.46 -1.82; Mg 1.89 -1.36 -2.45; Al 2.45 1.81 -1.54; O 3.19 -0.09 1.50"}, "highest_top": {"distance_from_the_lowest_site_Å": 6.2, "film's_bonds_changed_since_then": {"broken": {"Al–O": 1, "Mg–O": 6}, "made": {"Mg–O": 6}}, "neighbours_Å": "O 2.49, O 2.52, O 2.56, O 2.61, O 2.62, Mg 2.76, O 2.83, O 2.89, O 3.01, O 3.08", "guest's_Bader_charge_e": 0.77, "cell's_moment_μB": 0, "film's_strain_energy_eV": 3.36, "atoms_within_3.6_Å_of_the_guest_xyz": "O 0.78 -0.81 2.22; O -2.46 0.52 0.18; O 1.38 -2.11 -0.43; O -0.61 1.15 -2.27; O 2.33 1.05 0.56; Mg 1.33 1.76 -1.65; O -1.35 -1.42 -2.04; Al -2.16 1.24 -1.44; O 1.58 -0.12 -2.41; Mg -0.99 -0.21 2.75; Al 2.21 0.15 2.03; O -0.47 1.77 2.39; Al -0.05 -0.50 -3.03; O -1.36 -2.11 1.77; Al 0.51 -2.55 1.76; Al 2.49 -1.41 -1.60; Mg -2.81 -1.79 0.40"}, "hops": [{"top_eV": 4.62, "neighbours_at_the_top_Å": "O 2.38, O 2.48, O 2.61, Al 2.63, Al 2.65, O 2.73, O 2.80, Mg 2.89, O 3.24", "next_site_eV": 3.72, "neighbours_there_Å": "O 2.52, O 2.53, Al 2.58, O 2.58, Mg 2.59, O 2.60, O 2.64, Al 2.78, O 2.81, O 3.41", "guest_moves_Å": 5.8, "film's_largest_move_Å": 0.7, "lesser_sites_passed": 7}, {"top_eV": 4.76, "neighbours_at_the_top_Å": "O 2.35, O 2.51, O 2.66, O 2.67, O 2.81, O 2.95, O 3.07, O 3.12", "next_site_eV": 3.24, "neighbours_there_Å": "O 2.45, O 2.53, O 2.65, O 2.68, O 2.79, Mg 2.84, O 2.86, O 2.91, O 2.94, O 2.99, O 3.01", "guest_moves_Å": 3.6, "film's_largest_move_Å": 1.9, "lesser_sites_passed": 1}, {"top_eV": 4.79, "neighbours_at_the_top_Å": "O 2.49, O 2.52, O 2.56, O 2.61, O 2.62, Mg 2.76, O 2.83, O 2.89, O 3.01, O 3.08", "next_site_eV": 2.77, "neighbours_there_Å": "O 2.51, O 2.62, O 2.62, O 2.77, O 2.89, O 3.06, O 3.23, O 3.34, Mg 3.37", "guest_moves_Å": 3.9, "film's_largest_move_Å": 2.5, "lesser_sites_passed": 2}, {"top_eV": 3.53, "neighbours_at_the_top_Å": "O 2.50, O 2.53, O 2.54, O 2.56, O 2.95, Mg 3.09, O 3.13, O 3.36", "next_site_eV": 0.05, "neighbours_there_Å": "O 2.73, O 2.77, O 2.80, O 2.82, O 2.85, O 2.93, O 2.94, O 2.96, O 3.14, O 3.30", "guest_moves_Å": 4.7, "film's_largest_move_Å": 2.0, "lesser_sites_passed": 4}], "film's_bonds_changed_at_the_end": {"broken": {"Mg–O": 3}, "made": {"Al–O": 1, "Mg–O": 2}}, "lasting_change_in_the_film_eV": 0.07}}}, "run_times": ["further relaxations at one charge, in r²SCAN at the searches' cutoff, in our DFT code, 2 runs (106 atoms): 39 to 52 s each on one H100.", "a stretch of the search for hops, in r²SCAN at the searches' cutoff, in our DFT code, 5 runs (106 atoms): 246 to 649 s each on one H100.", "searches for saddles and their ends with a learned potential, and not DFT, 4 runs (106 atoms): 343 to 587 s each on one shared H100.", "saddles from proposed paths, in r²SCAN at the searches' cutoff, in our DFT code, 2 runs (106 atoms): 112 to 196 s each on one H100.", "bands that could complete a lower chain, in r²SCAN at the searches' cutoff, in our DFT code (106 atoms): 27 s on one H100.", "single points in r²SCAN, with the search for lower states, in our DFT code, 8 runs (105 to 106 atoms): 44 to 290 s each on 8 vCPUs (AMD EPYC 9755).", "single points in r²SCAN, then r²SCAN+rVV10, then PBEsol, with the search for lower states, in our DFT code, 6 runs (106 atoms): 54 to 94 s each on 8 vCPUs (AMD EPYC 9755).", "single points in HSE06, then DD-PBE0, with the search for lower states, in our DFT code, 6 runs (106 atoms): 14 to 30 s each on one H100.", "relaxations of the film with the guest taken out, in r²SCAN at the searches' cutoff, in our DFT code, 2 runs (105 atoms): 240 to 300 s each on 4 vCPUs (AMD EPYC 9755)."]}